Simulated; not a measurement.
{"formula": "Ti6NbCo5", "space_group": "Immm", "property": "relaxed structure and formation energy", "method": {"name": "r²SCAN", "program": "dft", "known_error": "On magnetic metals in our tests, it missed measured formation enthalpies by 0.08 eV per atom and volumes by 2% on average. Its competing phases and elements may have used any of our builds. Put on one zero, their energies agreed within 0.13 meV per atom in nine of ten, but about one magnetic run in fifty ended in another state."}, "notes": ["A learned potential took the relaxation's first steps, and DFT finished it. No distortion of lower symmetry was looked for, except any that an order of spins or orbitals brings, so the crystal may be unstable against one.", "The hull is built from a list of measured and predicted phases of these elements, in the same method. Most of those were relaxed by a learned potential and then loosely by DFT, which in a few left the potential's cell as it was.", "In our tests the cohesive energies of 22 transition metals missed by 0.4 eV per atom on average, and a compound carries its elements' errors in proportion.", "The states at the Fermi level are averaged over about 0.1 eV.", "A label such as Ti1 counts that element's sites, in the structure's order.", "The formation energy is relative to ω-Ti (lower in r²SCAN than its usual form), bcc Nb and ferromagnetic fcc Co (lower in r²SCAN than its usual form).", "Our list of phases has no other structure of this formula, so none was compared.", "r²SCAN puts the magnetic metals Cr, Fe and Co too low in energy beside many of their compounds, so one that has been made can seem unstable, most of all where that element is among its competing phases. In our tests, the formation energies of CoSb, Co₂P, Zr₂Co, HfCo₂, FeGe, FeSi and Cr₃Si lay about 0.1 to 0.2 eV per atom above measured ones, but those of Pt's alloys with Cr or Fe (CrPt₃, FePt, FePt₃ and Fe₃Pt) lay about as far below.", "r²SCAN can give a metal moments that are too large, or that the real one lacks, and can choose the wrong order."], "structure": {"cell": {"a": 4.277, "b": 6.056, "c": 12.853}, "sites": [["Ti", "4g", 0, 0.2568, 0], ["Ti", "8l", 0, 0.2471, 0.3308], ["Nb", "2b", 0, 0.5, 0.5], ["Co", "2c", 0.5, 0.5, 0], ["Co", "4i", 0, 0, 0.17], ["Co", "4j", 0.5, 0, 0.3312]], "relaxed_in": "r²SCAN", "before_relaxation": {"source": "a calculated one from the Alexandria database", "space_group": "Immm", "cell": {"a": 4.249, "b": 6.095, "c": 12.763}, "sites": [["Ti", "4g", 0, 0.2581, 0], ["Ti", "8l", 0, 0.2461, 0.3304], ["Nb", "2b", 0, 0.5, 0.5], ["Co", "2c", 0.5, 0.5, 0], ["Co", "4i", 0, 0, 0.1714], ["Co", "4j", 0.5, 0, 0.331]]}}, "values": {"formation_energy_eV_per_atom": -0.277, "energy_above_hull_meV_per_atom": 63, "cohesive_energy_eV_per_atom": 5.12, "band_gap_eV": 0.0, "states_at_fermi_level_per_eV_per_atom": 0.48, "unenhanced_sommerfeld_coefficient_mJ_per_K2_per_mol_of_atoms": 1.14, "density_g_per_cm3": 6.73, "volume_Å3_per_atom": 13.87, "magnetic_order": "ferromagnetic", "kind_of_order_is_decided_in_this_method": true, "net_moment_μB_per_formula_unit": 2.62, "dimensions_of_bonding": 3, "is_polar": false, "nearest_neighbours_Å": {"Ti–Co": 2.55, "Ti–Nb": 2.64}, "neighbours": {"Ti1": "6 Co (2 at 2.60, 2 at 2.62 and 2 at 2.68 Å), 2 Nb at 2.64 Å and 6 Ti (1 at 2.95, 4 at 3.05 and 1 at 3.11 Å)", "Ti2": "7 Co at 2.55 to 2.64 Å, 1 Nb at 2.66 Å and 6 Ti at 2.98 to 3.06 Å", "Nb": "8 Ti (4 at 2.64 and 4 at 2.66 Å) and 6 Co (2 at 3.03 and 4 at 3.06 Å)", "Co1": "8 Ti (4 at 2.60 and 4 at 2.64 Å), 2 Nb at 3.03 Å and 4 Co at 3.05 Å", "Co2": "8 Ti (2 at 2.55, 4 at 2.63 and 2 at 2.68 Å), 4 Co (2 at 2.98 and 2 at 3.03 Å) and 2 Nb at 3.06 Å", "Co3": "8 Ti (2 at 2.58, 4 at 2.61 and 2 at 2.62 Å) and 6 Co (2 at 2.98, 2 at 3.03 and 2 at 3.05 Å)"}, "lowest_mixture_of_other_formulas": [{"formula": "TiCo", "space_group": "Pm-3m", "share_of_atoms": 0.833, "formation_energy_eV_per_atom": -0.408, "structure_is_from": "the Materials Project"}, {"formula": "Nb", "share_of_atoms": 0.083}, {"formula": "Ti", "share_of_atoms": 0.083}], "energy_above_that_mixture_meV_per_atom": 63}, "run_times": {"relaxation_and_ground_state": ["The learned potential PET-OMat, first guess at the structure, which DFT may not use (12 atoms): 6 s on 4 vCPUs (Intel Xeon).", "r²SCAN single point, 2 runs (12 atoms, spin-polarised): 36 s (72 k-points) and 62 s (192 k-points, light settings) on 4 vCPUs (AMD EPYC).", "r²SCAN relaxation, 4 runs (spin-polarised): from 15 s (12 atoms, 243 k-points, 6 steps) to 99 s (24 atoms, 5×5×5 k-mesh, 5 steps) on 16 vCPUs (AMD EPYC), summing to 3.0 min.", "r²SCAN single point, 10 runs (12 atoms, light settings): from 13 s (192 k-points) to 51 s (192 k-points, spin-polarised) on 4 vCPUs, summing to 5.4 min.", "r²SCAN single point, 21 runs (spin-polarised): from 10 s (12 atoms, 320 k-points, light settings) to 74 s (24 atoms, 96 k-points, light settings) on 16 vCPUs (AMD EPYC), summing to 13 min.", "r²SCAN single point with band energies (12 atoms, 540 k-points, bands at 220 k-points, spin-polarised): 43 s on 16 vCPUs (AMD EPYC).", "Together these used 5.0 vCPU-hours."]}}